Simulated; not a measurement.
{"formula": "Sc4TiZn5", "space_group": "P4/mmm", "property": "altermagnetism and spin splitting", "method": {"name": "r²SCAN", "program": "dft", "known_error": "Its classing of a given order agreed with a second analysis for all 137 antiferromagnets in our tests, so it is as sure as the calculated order and structure."}, "notes": ["In the calculated order, spins are opposed in half of the Ti–Ti pairs at 3.31 Å and in all at 4.69 Å. The real crystal's pattern can be another.", "The remaining notes are on the crystal's structure and ground state.", "r²SCAN can give a metal moments that are too large, or that the real one lacks, and can choose the wrong order."], "values": {"is_altermagnet": false, "largest_spin_moment_within_a_sphere_μB": 0.83}, "structure": {"cell": {"a": 3.314, "c": 16.24}, "sites": [["Sc", "2g", 0, 0, 0.1908], ["Sc", "2g", 0, 0, 0.397], ["Ti", "1a", 0, 0, 0], ["Zn", "1d", 0.5, 0.5, 0.5], ["Zn", "2h", 0.5, 0.5, 0.0888], ["Zn", "2h", 0.5, 0.5, 0.2938]], "relaxed_in": "r²SCAN", "starting_structure": "a calculated one from the Alexandria database"}, "ground_state": {"method": "r²SCAN", "program": "dft", "energy_above_hull_meV_per_atom": 13, "magnetic_order": "antiferromagnetic"}, "notes_on_the_results": {"notes": ["It isn't an altermagnet, since a translation takes one spin's atoms to the other's, which makes the two spins' bands the same at every k-point. None of the orders that were searched is one."]}}